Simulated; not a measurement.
{"material": "amorphous Si₇₈Zr₂₂ oxide", "nominal_atomic_percent": {"O": 66.67, "Si": 26.0, "Zr": 7.33}, "how_its_cells_were_made": "The learned potential PET-MAD-S 1.6 cooled 6 melts of about 100 atoms (starting temperature 4000 to 4300 K) at 88 to 96 K/ps, with its pressure corrected to DFT's, to 45% of their starting temperature, and then to 300 K in a few ps. VASP, in r²SCAN+rVV10 without spin, then relaxed each glass's atoms and volume at 0 K. Springs kept the hot anions from pairing. So fast a quench leaves more disorder than a real glass has, and the composition may really crystallise or unmix.", "cell": "Number 3 of 6. One cell's values scatter about the glass's.", "atoms_in_the_cell": {"O": 66, "Si": 26, "Zr": 7}, "structure": {"method": "A learned potential's quench, last relaxed in r²SCAN+rVV10 by our DFT code.", "cubic_cell_side_angstrom": 11.255, "positions_angstrom": {"O": [[10.47, 5.36, 3.16], [3.89, 9.44, 1.91], [7.36, 5.88, 1.08], [10.03, 8.88, 5.68], [5.24, 4.47, 0.17], [1.09, 5.23, 9.97], [11.17, 7.62, 7.9], [6.64, 4.18, 6.41], [6.2, 5.37, 3.38], [4.15, 2.19, 1.08], [7.56, 7.41, 8.07], [8.93, 4.91, 5.26], [10.41, 2.08, 8.18], [7.33, 3.26, 0.99], [7.85, 10.17, 4.02], [7.03, 8.45, 5.74], [7.39, 4.81, 9.99], [3.42, 10.23, 6.5], [11.04, 3.46, 4.86], [1.64, 10.84, 1.91], [10.06, 10.32, 7.83], [5.45, 6.53, 6.72], [2.01, 8.23, 10.27], [4.33, 4.35, 7.77], [8.84, 4.55, 7.82], [10.7, 10.89, 0.72], [3.46, 6.81, 1.01], [11.07, 6.69, 0.89], [8.13, 10.17, 0.17], [8.26, 7.12, 3.25], [10.9, 0.78, 3.22], [5.13, 2.89, 3.49], [0.01, 6.12, 5.61], [7.76, 10.05, 8.9], [2.47, 9.83, 4.12], [3.68, 4.83, 2.69], [9.69, 0.29, 5.79], [0.84, 4.3, 1.23], [10.71, 9.45, 2.87], [3.83, 7.33, 3.55], [5.27, 9.46, 4.07], [0.88, 10.58, 6.06], [8.79, 1.17, 1.31], [9.59, 6.36, 9.57], [9.49, 0.99, 10.12], [7.12, 1.66, 8.38], [5.33, 8.96, 7.66], [5.73, 9.04, 10.61], [4.4, 4.7, 5.2], [4.81, 0.32, 8.24], [6.05, 10.89, 6.03], [9.69, 3.75, 10.16], [8.62, 2.44, 6.22], [4.22, 6.68, 9.51], [8.3, 2.51, 3.39], [1.54, 6.32, 2.82], [6.0, 7.77, 2.16], [1.73, 8.14, 5.97], [3.85, 0.58, 3.07], [10.17, 8.76, 10.19], [6.22, 0.33, 10.45], [0.6, 2.53, 10.48], [2.89, 3.78, 10.65], [4.93, 2.44, 9.79], [1.94, 6.03, 7.43], [6.33, 1.1, 2.17]], "Si": [[0.3, 5.67, 2.01], [4.89, 4.46, 3.7], [6.98, 6.5, 2.51], [7.66, 2.04, 2.0], [6.58, 9.8, 4.94], [4.35, 3.17, 11.09], [5.8, 1.22, 9.18], [4.85, 1.68, 2.46], [6.35, 7.8, 7.11], [10.58, 10.28, 6.3], [6.91, 10.1, 10.32], [0.84, 6.99, 6.72], [3.1, 6.32, 2.49], [5.23, 4.93, 6.57], [1.25, 3.95, 10.96], [4.89, 10.43, 7.12], [2.96, 10.53, 2.76], [10.48, 4.98, 4.76], [0.04, 10.83, 2.22], [2.16, 9.65, 5.68], [4.78, 8.47, 2.92], [6.86, 4.6, 0.24], [8.88, 4.95, 9.37], [8.23, 4.02, 6.44], [9.24, 0.09, 0.23], [10.41, 2.36, 9.76]], "Zr": [[9.84, 1.93, 4.48], [3.9, 8.08, 10.81], [3.03, 5.33, 8.86], [9.21, 8.73, 3.88], [8.86, 0.89, 7.77], [9.25, 8.44, 8.54], [0.21, 7.3, 10.29]]}}, "density": {"method": "The volume that VASP's r²SCAN+rVV10 gave after the learned potential's quench.", "known_error": "It was 4% from the measured density (root mean square) in 45 oxide glasses and dense films.", "g_per_cm3": 2.82}, "thermal_conductivity": {"method": "Calculated by the harmonic theory of Allen and Feldman, in r²SCAN+rVV10 without spin, by our plane-wave PAW DFT code. That relaxed the cell's atoms again at its volume, to 0.003 eV/Å, and found its force constants by perturbation theory, at 500 eV and Γ. They were interpolated to 4×4×4 wavevectors, with the long-ranged forces of the Born charges. A mode's diffusivity sums its couplings to the others by the heat flux, and we gave that sum's delta function a Gaussian's standard deviation of 1.4 meV, which is four spacings of the lower half of the modes. The modes have Bose–Einstein statistics, and the structure is frozen at every temperature. Anharmonicity, the long free paths of sound waves, any electrons' heat and a film's interfaces are left out.", "known_error": "It usually reads low, and it failed its check on films. For about 55 bulk oxide glasses at room temperature, it gave a median 0.8 of the measured value, and 0.65 to 1.1 for eight in ten. About a quarter of those were measured as diffusivities, which we multiplied by our own heat capacities. For 19 oxide and nitride films the median was 0.8 too, but that range was 0.5 to 1.6, and it predicted the changes between one laboratory's films no better than assuming none. In–Zn and In–Ga–Zn oxides read 0.45 to 0.75, and no oxide of Hf or Zr could be checked. Other temperatures are nearly unchecked, and the cold values can be much lower still, as Si₃N₄'s was at 100 K.", "cautions": ["Some of these results are doubtful; see the notes after them."], "at_300_k_w_per_m_k": 0.778, "along_x_y_and_z_at_300_k_w_per_m_k": [0.867, 0.741, 0.727], "by_temperature_w_per_m_k": {"100 K": 0.401, "150 K": 0.548, "200 K": 0.649, "250 K": 0.723, "300 K": 0.778, "400 K": 0.855, "500 K": 0.904, "600 K": 0.936}, "notes_on_the_results": {"cautions": ["In this cell, some interpolated modes away from Γ are imaginary, and are left out."]}}, "dielectric_response": {"method": "Perturbation theory in r²SCAN+rVV10 by our DFT code, on a shifted 2×2×2 mesh, with the ions' part from the harmonic modes at Γ. One soft mode can dominate that part in a cell.", "known_error": "These weren't themselves checked against measurements. In 356 oxide cells both constants were a median 2% above those of a method in VASP, whose static constant erred by about 25% against measured oxides. That one was 1.6 to 1.8 times too high for five of nine films with much La or Zr, and only 0.4 to 0.6 of the four highest measured constants, those of Nb₂O₅, SrTa₂O₆, LaLuO₃ and a bismuth borate.", "electronic_dielectric_constant": 2.54, "static_dielectric_constant": 6.09, "mean_born_charges_e": {"O": -1.78, "Si": 3.35, "Zr": 4.3}}, "run_times": ["r²SCAN+rVV10 relaxation, perturbation theory with a field and Allen–Feldman sums in our DFT code (99 atoms): 505 s on 16 vCPUs (AMD EPYC)."]}